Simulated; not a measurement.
{"formula": "InBr", "space_group": "Cmcm", "property": "the cohesive energy, and the share of it that comes from correlation", "method": {"name": "AFQMC on cohesion, starting from the crystal as relaxed in r²SCAN+rVV10", "program": "Our DFT code; VASP 6.6.1", "as_run": ["Our DFT code calculated the energy by auxiliary-field quantum Monte Carlo (AFQMC) for the structure that r²SCAN+rVV10 relaxed, in a supercell of 8 atoms at one k-point, with a basis made from PBEsol's orbitals. VASP carried it to the infinite crystal by the random-phase approximation (RPA) on Hartree–Fock orbitals."], "by_quantity": ["cohesive energy: AFQMC"], "in_general": "Auxiliary-field quantum Monte Carlo (AFQMC), without a constraint, in a supercell of up to 168 electrons, carried to the infinite crystal by Hartree–Fock and the random-phase approximation (RPA). It leaves out vibrations and spin–orbit coupling. Our DFT code does the random walk, with harder atomic datasets than a ground state's, at their own cutoff. VASP gives Hartree–Fock and the RPA. Our own scripts choose the supercells, extrapolate in the basis and the k-mesh, and add the parts.", "caveats": ["The error is judged from tests against measurements, the walk's noise and the supercell's shape."]}, "notes": ["Our DFT code calculated the energy by auxiliary-field quantum Monte Carlo (AFQMC) for the structure that r²SCAN+rVV10 relaxed, in a supercell of 8 atoms at one k-point, with a basis made from PBEsol's orbitals. VASP carried it to the infinite crystal by the random-phase approximation (RPA) on Hartree–Fock orbitals.", "The error is judged from tests against measurements, the walk's noise and the supercell's shape. Much of it cancels between two forms of one formula, whose corrections have differed by about 0.02 eV per atom in our runs. The walk had 260 orbitals, and was carried to a complete basis by walking with more for each electron in a cell of 4 atoms. The last part of that way is by a rule that we fitted on smaller crystals and free atoms. It adds 0.58 eV per atom to the crystal's energy, which the free atoms' calculated part largely cancels."], "caution": "Some of these results are doubtful; see the notes after them.", "values": {"cohesive_energy_by_AFQMC_in_eV_per_atom": 2.82, "correction_by_AFQMC_to_the_cohesive_energy_in_eV_per_atom": 0.01, "share_of_the_cohesive_energy_that_comes_from_correlation_in_%": 47}, "structure": {"cell": {"a": 4.515, "b": 12.204, "c": 4.516}, "sites": [["In", "4c", 0, 0.1041, 0.25], ["Br", "4c", 0, 0.3482, 0.25]], "relaxed_in": "r²SCAN+rVV10", "starting_structure": "a measured one from the Crystallography Open Database"}, "notes_on_the_results": {"notes": ["Cohesive energy by AFQMC: 2.82 ± 0.14 eV per atom, from free atoms that are calculated in the same way, without zero-point motion.", "r²SCAN+rVV10 itself gives 2.81 eV per atom, so the correction by AFQMC is 0.01 ± 0.14.", "That correction is no more than its error, so it doesn't settle whether the two methods disagree.", "On the same structure, Hartree–Fock gives 1.50 eV per atom, and with the RPA's correlation on its orbitals it gives 2.51. The walk adds 0.31 to that, since the RPA overstates the free atoms' correlation more than the crystal's. So correlation gives 47 ± 3% of the cohesive energy.", "All of these leave out spin–orbit coupling, which lowers a free atom of Br or In. That would make a measured cohesive energy lower by up to 0.18 eV per atom, which the error doesn't include."], "on_the_method": {"uncertainty_of_the_calculation": {"cohesive energy": "0.14 eV per atom"}}}, "run_times": {"this_calculation": ["Our DFT code, PBEsol ground state (4 atoms, 18 k-points): 1 s on 4 vCPUs (AMD EPYC).", "Our DFT code, free-projection AFQMC energy with its PBEsol orbitals, 2 runs (1 k-point): 4.5 min (4 atoms, 40 correlated electrons, 240 orbitals, statistical error of 1.6 meV per atom) and 9.8 min (8 atoms, 80 correlated electrons, 260 orbitals, statistical error of 0.9 meV per atom) on 32 vCPUs (AMD EPYC).", "Our DFT code, free-projection AFQMC energy with its PBEsol orbitals (4 atoms, 1 k-point, 40 correlated electrons, 130 orbitals, statistical error of 1.0 meV per atom): 2.0 min on 16 vCPUs (AMD EPYC)."]}}